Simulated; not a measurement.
{"material": "MoSSe (S–Mo–Se from the bottom) on MoSSe (Se–Mo–S from the bottom), antiparallel", "series": ["One layer on MoSSe (Se–Mo–S from the bottom), antiparallel, on a common lattice: the upper layer changes", "MoSSe (S–Mo–Se from the bottom) on one layer, antiparallel, on a common lattice: the lower layer changes", "Bilayers of one compound, trigonal prismatic (H), with a centre of inversion: the compound changes"], "method": "Plane-wave PAW DFT in VASP, with static nuclei and a dipole correction, for a free-standing stack. It's relaxed in r²SCAN+rVV10 at 380 eV and 12×12 k-points, and again in each of rev-vdW-DF2, optB86b-vdW and LDA, on that method's own lattice. The lattice is the lone layer's. HSE06-D3(BJ) gives single points on the r²SCAN+rVV10 structures, at 350 eV and 9×9 k-points. Levels are generalised Kohn–Sham ones, on the mesh and the lines of symmetry, or for HSE06 on its mesh and at the main method's edges and valleys. Spin–orbit coupling is left out unless it's named, and starts with spin were tried in r²SCAN+rVV10. Each layer's type of structure is assumed, and it may never have been made in that form. The whole upper layer is shifted along the cell's long diagonal, and at each shift only its mean place in the plane is held. Each stacking keeps its symmetry, which in the hollows is threefold. Barriers and stresses are read from a Fourier series through those energies and slopes. Real bilayers switch by moving their walls, so the barrier gives no coercive field. The FFT grids are set by hand, so that compared runs share them, and VASP warns wherever one is under its accurate size.", "definitions": "In the eclipsed stacking the facing anions lie over each other, and the hollow ones are a third and two thirds of the cell's long diagonal from it. A stacking's letters are its planes' sites from the bottom, with capitals for the anions and a space between layers. Two layers are parallel if the sites run the same way from the first plane of each to its second. The binding energy is against the layers alone on the same lattice, per area of one interface, and a spacing is between the facing planes of atoms.", "known_errors": ["Against measurements, r²SCAN+rVV10's mean absolute error, as a share of their mean, is 16% for the steps of BN's and four dichalcogenides' parallel stacks of 2 to 6 layers (chiefly Wang et al., arXiv:2108.07659, and Cao et al., arXiv:2407.20303; 14 values, mostly too low; 18% in changes between like cases, with 13 of 16 the right way; mark met); 2.8% for a BN bilayer's steps up to 1.7 GPa (arXiv:2609.30491; 5 values, mostly too high; 13% in changes between like cases, with 10 of 10 the right way; mark met); 6% for the splittings at K between the layers of WSe₂ (2 values; 36% in changes between like cases, with 1 of 1 the right way; mark met); 7% for bilayers' shear modes (10 values, mostly too low; 29% in changes between like cases, with 4 of 4 the right way; mark met); 6% for their breathing modes (7 values, mostly too low; 48% in changes between like cases, with 5 of 5 the right way; mark met); 51% for a shear wall's width in WS₂ (Weston et al., arXiv:1911.12664, who don't define it; 1 value, too high; mark missed); 0.3% for hexagonal layers' lattice constants, against their bulk crystals' (11 values, mostly too high; 2.2% in changes between like cases, with 53 of 53 the right way; mark met); 1.6% for the distances between layers' middles, against their bulk crystals' (13 values, mostly too high; 3.4% in changes between like cases, with 67 of 67 the right way; mark met). The marks are our own, and were set beforehand.", "Barriers and binding energies weren't checked against measurements. In an early sample of these bilayers, the bridge's energy differs from the RPA's by 6% (40 cases, and 30% at worst) in r²SCAN+rVV10, and by 77% (40 cases, mostly above, and 124% at worst) in HSE06-D3(BJ). Neither the RPA nor HSE06-D3(BJ) has its own spacings, on which that energy depends steeply.", "The LDA has no long-range dispersion. Its binding energies in an early sample of bilayers differ from r²SCAN+rVV10's by 34% (144 cases, mostly below, and 50% at worst).", "In an early sample, Quantum ESPRESSO differs from VASP by 7% (47 cases, mostly below, and at worst −9.9 against +1.9 mV) in the step, and 11% (56 cases, mostly below, and 18% at worst) in the bridge's energy. Each such percentage is the sum of the differences' sizes over the sum of the values'. A later case can differ by more than the sample's worst.", "A Janus layer's own step differs between the codes through Quantum ESPRESSO's potentials, which were made for PBE. In one MoSSe layer its step is 11% under VASP's with PseudoDojo's and 5% over with SG15's, while harder potentials move VASP's by under 2%.", "Band edges and gaps weren't checked against measurements. These methods' gaps, HSE06's included, are usually under a free layer's quasiparticle gap."], "layers_from_the_bottom": [{"layer": "MoSSe (Se–Mo–S from the bottom)", "structure": "trigonal prismatic (H)", "r²SCAN+rVV10": {"own_lattice_constant_A": 3.236, "strain_percent": 0.0, "size_of_its_own_step_V": 0.741}}, {"layer": "MoSSe (S–Mo–Se from the bottom)", "structure": "trigonal prismatic (H)", "r²SCAN+rVV10": {"own_lattice_constant_A": 3.236, "strain_percent": 0.0, "size_of_its_own_step_V": 0.741}}], "symmetry": "The pair has a centre of inversion at every shift, so no stacking has a dipole, and it isn't a sliding ferroelectric.", "lattice_constant_A": {"r²SCAN+rVV10": 3.236, "rev-vdW-DF2": 3.228, "optB86b-vdW": 3.225, "LDA": 3.182}, "binding_energy_in_the_lower_hollow_meV_per_A2": {"r²SCAN+rVV10": 21.48, "LDA": 12.97}, "stackings": {"first hollow": {"sites": "AbA BaB", "spacing_A": {"r²SCAN+rVV10": 3.108, "rev-vdW-DF2": 3.029, "optB86b-vdW": 3.039, "LDA": 2.914}, "upward_force_left_on_the_upper_layer_eV_per_A_per_cell": {"HSE06-D3(BJ)": -0.123}, "shear_mode_of_rigid_layers_per_cm": {"r²SCAN+rVV10": 18.0, "rev-vdW-DF2": 18.6, "optB86b-vdW": 18.4, "LDA": 20.8}, "breathing_mode_of_rigid_layers_per_cm": {"r²SCAN+rVV10": 33.6, "rev-vdW-DF2": 34.9, "optB86b-vdW": 34.4, "LDA": 36.3}, "gap_eV": {"r²SCAN+rVV10": 1.088, "rev-vdW-DF2": 0.957, "rev-vdW-DF2 with spin–orbit coupling": 0.954, "optB86b-vdW": 0.982, "LDA": 0.847, "HSE06": 1.495}, "valence_and_conduction_edges_against_the_vacuum_above_eV": {"r²SCAN+rVV10": [-4.919, -3.83], "rev-vdW-DF2": [-4.894, -3.937], "rev-vdW-DF2 with spin–orbit coupling": [-4.888, -3.934], "optB86b-vdW": [-4.86, -3.878], "LDA": [-4.813, -3.967], "HSE06": [-5.129, -3.633]}, "their_places": {"r²SCAN+rVV10": ["Γ, with 50% and 50% on the layers from the bottom", "K, with 50% and 50% on the layers from the bottom"], "rev-vdW-DF2 with spin–orbit coupling": ["Γ, with 50% and 50% on the layers from the bottom", "0.52 of the way from Γ to K, with 50% and 50% on the layers from the bottom"], "HSE06": ["Γ, with 50% and 50% on the layers from the bottom", "K, with 50% and 50% on the layers from the bottom"]}}, "second hollow": {"sites": "AbA CbC", "energy_over_the_first_hollow_meV_per_cell": {"r²SCAN+rVV10": 9.29, "optB86b-vdW": 8.11, "LDA": 14.84, "HSE06-D3(BJ)": 6.8}, "spacing_A": {"r²SCAN+rVV10": 3.107, "rev-vdW-DF2": 3.007, "optB86b-vdW": 3.033, "LDA": 2.884}, "upward_force_left_on_the_upper_layer_eV_per_A_per_cell": {"HSE06-D3(BJ)": -0.12}, "shear_mode_of_rigid_layers_per_cm": {"r²SCAN+rVV10": 16.4, "rev-vdW-DF2": 17.9, "optB86b-vdW": 17.2, "LDA": 19.4}, "breathing_mode_of_rigid_layers_per_cm": {"r²SCAN+rVV10": 29.9, "rev-vdW-DF2": 30.8, "optB86b-vdW": 30.1, "LDA": 29.4}, "gap_eV": {"r²SCAN+rVV10": 1.059, "rev-vdW-DF2": 0.932, "rev-vdW-DF2 with spin–orbit coupling": 0.928, "optB86b-vdW": 0.969, "LDA": 0.809, "HSE06": 1.465}, "valence_and_conduction_edges_against_the_vacuum_above_eV": {"r²SCAN+rVV10": [-4.895, -3.837], "rev-vdW-DF2": [-4.852, -3.92], "rev-vdW-DF2 with spin–orbit coupling": [-4.845, -3.917], "optB86b-vdW": [-4.83, -3.861], "LDA": [-4.752, -3.943], "HSE06": [-5.104, -3.639]}, "their_places": {"r²SCAN+rVV10": ["Γ, with 50% and 50% on the layers from the bottom", "K, with 50% and 50% on the layers from the bottom"], "rev-vdW-DF2 with spin–orbit coupling": ["Γ, with 50% and 50% on the layers from the bottom", "0.55 of the way from Γ to K, with 50% and 50% on the layers from the bottom"], "HSE06": ["Γ, with 50% and 50% on the layers from the bottom", "K, with 50% and 50% on the layers from the bottom"]}}, "bridge": {"sites": "midway between the hollows", "energy_over_the_first_hollow_meV_per_cell": {"r²SCAN+rVV10": 17.83, "LDA": 23.19, "HSE06-D3(BJ)": 24.14}, "spacing_A": {"r²SCAN+rVV10": 3.192, "LDA": 3.027}, "upward_force_left_on_the_upper_layer_eV_per_A_per_cell": {"HSE06-D3(BJ)": -0.111}}, "eclipsed": {"sites": "AbA AcA", "energy_over_the_first_hollow_meV_per_cell": {"r²SCAN+rVV10": 70.82, "optB86b-vdW": 69.44, "LDA": 69.81, "HSE06-D3(BJ)": 114.15}, "spacing_A": {"r²SCAN+rVV10": 3.668, "rev-vdW-DF2": 3.589, "optB86b-vdW": 3.596, "LDA": 3.581}, "upward_force_left_on_the_upper_layer_eV_per_A_per_cell": {"HSE06-D3(BJ)": -0.09}}}, "sliding_between_the_hollows": {"methods_agree_on_the_lower_hollow": "yes", "barrier_from_the_lower_hollow_meV_per_cell": {"r²SCAN+rVV10": 18.37, "LDA": 24.61}, "barrier_from_the_lower_hollow_meV_per_A2": {"r²SCAN+rVV10": 2.026, "LDA": 2.808}, "barrier_from_the_higher_hollow_meV_per_cell": {"r²SCAN+rVV10": 9.08, "LDA": 9.77}, "largest_shear_stress_out_of_the_lower_hollow_MPa": {"r²SCAN+rVV10": 481.0, "optB86b-vdW": 481.0, "LDA": 636.0}}, "r²SCAN+rVV10_along_the_long_diagonal": {"shift_from_the_eclipsed_stacking_A": [0.0, 0.934, 1.868, 2.335, 2.802, 3.269, 3.736, 4.67], "energy_meV_per_cell": [70.82, 44.41, 0.0, 8.71, 17.83, 15.45, 9.29, 46.86], "spacing_A": [3.668, 3.428, 3.108, 3.151, 3.192, 3.158, 3.107, 3.439]}, "r²SCAN+rVV10_structure_in_the_first_hollow": {"cell_A": [[2.802, -1.6178, 0.0], [2.802, 1.6178, 0.0], [0.0, 0.0, 24.0]], "fractional_positions": {"Se": "0.0000 0.0000 0.3011; 0.3333 0.3333 0.6989", "Mo": "0.3333 0.3333 0.3716; 0.0000 0.0000 0.6284", "S": "0.0000 0.0000 0.4352; 0.3333 0.3333 0.5648"}}, "run_times": ["r²SCAN+rVV10 relaxation in VASP, 6 runs (3 to 6 atoms): 49 to 376 s each on 8 vCPUs (AMD EPYC, Intel Xeon).", "r²SCAN+rVV10 relaxation in VASP, 6 runs (6 atoms): 181 to 585 s each on 16 vCPUs (AMD EPYC, Intel Xeon).", "r²SCAN+rVV10 single point and bands in VASP, 2 runs (6 atoms): 140 to 158 s each on 16 vCPUs (AMD EPYC).", "r²SCAN+rVV10 single points in VASP, 2 runs (6 atoms): 466 to 477 s each on 8 vCPUs (AMD EPYC, Intel Xeon).", "rev-vdW-DF2 relaxation in VASP, 10 runs (3 to 6 atoms): 29 to 236 s each on 8 vCPUs (AMD EPYC, Intel Xeon).", "rev-vdW-DF2 single point and bands in VASP, 2 runs (6 atoms): 83 to 130 s each on 8 vCPUs (AMD EPYC).", "rev-vdW-DF2 single point and bands with spin–orbit coupling in VASP, 2 runs (6 atoms): 208 to 219 s each on 16 vCPUs (AMD EPYC).", "rev-vdW-DF2 single points in VASP, 2 runs (6 atoms): 289 to 318 s each on 8 vCPUs (AMD EPYC).", "optB86b-vdW relaxation in VASP, 10 runs (3 to 6 atoms): 31 to 304 s each on 8 vCPUs (AMD EPYC, Intel Xeon).", "optB86b-vdW single point and bands in VASP, 2 runs (6 atoms): 93 to 145 s each on 8 vCPUs (AMD EPYC).", "optB86b-vdW single points in VASP, 2 runs (6 atoms): 199 to 360 s each on 8 vCPUs (AMD EPYC, Intel Xeon).", "LDA relaxation in VASP, 10 runs (3 to 6 atoms): 12 to 259 s each on 8 vCPUs (AMD EPYC, Intel Xeon).", "LDA single point and bands in VASP, 2 runs (6 atoms): 66 to 140 s each on 8 vCPUs (AMD EPYC, Intel Xeon).", "LDA single points in VASP, 2 runs (6 atoms): 204 to 282 s each on 8 vCPUs (AMD EPYC).", "HSE06-D3(BJ) single point in VASP, 4 runs (6 atoms): 396 to 1,060 s each on 32 vCPUs (AMD EPYC, Intel Xeon).", "r²SCAN+rVV10 single points with spin in VASP, 2 runs (6 atoms): 406 to 469 s each on 8 vCPUs (AMD EPYC).", "r²SCAN+rVV10 single points of the layers, together and alone, in VASP, 2 runs (6 atoms): 267 to 280 s each on 8 vCPUs (AMD EPYC, Intel Xeon)."]}